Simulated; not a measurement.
{"formula": "PbMgSn2Cl8", "space_group": "P2/m", "property": "relaxed structure and formation energy", "method": {"name": "r²SCAN+rVV10", "program": "dft"}, "notes": ["A learned potential took the relaxation's first steps, and DFT finished it. No distortion of lower symmetry was looked for, except any that an order of spins or orbitals brings, so the crystal may be unstable against one.", "The values with spin–orbit coupling rest on a further run, with no atom moved. All the others leave it out. In our tests on four compounds of Pb, formation energies lay 0.12 eV per atom below measured enthalpies on average without the coupling, and 0.03 below with it.", "The hull is built from a list of measured and predicted phases of these elements, in the same method. Most of those were relaxed by a learned potential and then loosely by DFT, which in a few left the potential's cell as it was.", "Without spin–orbit coupling, which lowers free atoms of Tl, Pb, Bi and Po, the cohesive energy is too high.", "A label such as Cl1 counts that element's sites, in the structure's order.", "The formation energy is relative to fcc Pb, hcp Mg, grey Sn and Cl₂ molecules.", "Our list of phases has no other structure of this formula, so none was compared.", "Without spin–orbit coupling, the gap in r²SCAN+rVV10 of a halide of Tl or Pb is typically about 10% too narrow.", "With spin–orbit coupling a gap in r²SCAN+rVV10 is usually too narrow, so it needn't be nearer the real one than the gap without."], "structure": {"cell": {"a": 6.255, "b": 8.284, "c": 6.499, "beta": 90.34}, "sites": [["Pb", "1a", 0, 0, 0], ["Mg", "1b", 0, 0.5, 0], ["Sn", "2l", 0.5, 0.2644, 0.5], ["Cl", "2m", 0.2564, 0, 0.6369], ["Cl", "2n", 0.2241, 0.5, 0.6775], ["Cl", "4o", 0.2354, 0.279, 0.1436]], "relaxed_in": "r²SCAN+rVV10", "before_relaxation": {"source": "a calculated one from the Alexandria database", "space_group": "P2/m", "cell": {"a": 6.393, "b": 8.441, "c": 6.639, "beta": 90.62}, "sites": [["Pb", "1a", 0, 0, 0], ["Mg", "1b", 0, 0.5, 0], ["Sn", "2l", 0.5, 0.2638, 0.5], ["Cl", "2m", 0.2744, 0, 0.6569], ["Cl", "2n", 0.2472, 0.5, 0.6912], ["Cl", "4o", 0.2177, 0.2796, 0.1585]]}}, "values": {"formation_energy_eV_per_atom": -1.456, "energy_above_hull_meV_per_atom": 77, "cohesive_energy_eV_per_atom": 3.32, "band_gap_eV": 3.13, "gap_is_direct": false, "least_direct_gap_eV": 3.22, "density_g_per_cm3": 3.71, "volume_Å3_per_atom": 28.06, "magnetic_order": "none", "formation_energy_with_spin_orbit_eV_per_atom": -1.424, "band_gap_with_spin_orbit_eV": 2.65, "least_direct_gap_with_spin_orbit_eV": 2.65, "dimensions_of_bonding": 3, "is_polar": false, "nearest_neighbours_Å": {"Mg–Cl": 2.52, "Sn–Cl": 2.82, "Pb–Cl": 2.86}, "neighbours": {"Pb": "6 Cl (2 at 2.86 and 4 at 2.89 Å) [PbCl₆ octahedron, angles 74 to 106°]", "Mg": "6 Cl (4 at 2.52 and 2 at 2.53 Å) [MgCl₆ octahedron]", "Sn": "6 Cl (2 at 2.82, 2 at 2.84 and 2 at 2.85 Å) [SnCl₆ octahedron, angles 78 to 95°]", "Cl1": "2 Sn at 2.82 Å and 1 Pb at 2.86 Å", "Cl2": "1 Mg at 2.53 Å and 2 Sn at 2.85 Å", "Cl3": "1 Mg at 2.52 Å, 1 Sn at 2.84 Å and 1 Pb at 2.89 Å"}, "shortest_distances_of_other_pairs_Å": {"Sn–Sn": 3.9}, "lowest_mixture_of_other_formulas": [{"formula": "SnCl2", "space_group": "Pnma", "share_of_atoms": 0.5, "formation_energy_eV_per_atom": -1.218, "structure_is_from": "the Materials Project"}, {"formula": "MgCl2", "space_group": "R-3m", "share_of_atoms": 0.25, "formation_energy_eV_per_atom": -2.229, "structure_is_from": "the Materials Project"}, {"formula": "PbCl2", "space_group": "Pnma", "share_of_atoms": 0.25, "formation_energy_eV_per_atom": -1.464, "structure_is_from": "the Materials Project"}], "energy_above_that_mixture_meV_per_atom": 77}, "notes_on_the_results": {"notes": ["Through its 6 Cl, Pb shares edges with 2 Mg, and corners with 8 Sn. Through its 6 Cl, Mg shares edges with 2 Pb, and corners with 8 Sn. Through its 6 Cl, Sn shares edges with 2 Sn, and corners with 4 Pb and 4 Mg.", "No moments survive from a start with parallel spins.", "The band gap is indirect, from the zone-boundary point k = (0.5, 0, 0) to a point near k = (0.08, 0, −0.48). The least direct gap lies at the zone-boundary point k = (0.5, 0, 0). Here k is in the reciprocal axes of the conventional cell."], "on_the_method": {"known_error": "On compounds with a large volume per atom in our tests, it missed measured formation enthalpies by 0.06 eV per atom and volumes by 1.7% on average. Its competing phases and elements may have used any of our builds. Put on one zero, their energies agreed within 0.13 meV per atom in nine of ten, but about one magnetic run in fifty ended in another state."}}, "run_times": {"relaxation_and_ground_state": ["The learned potential PET-MAD, first guess at the structure, which DFT may not use (12 atoms): 11 s on 4 vCPUs (Intel Xeon).", "r²SCAN+rVV10 single point, 2 runs (12 atoms): 6 s (24 k-points) and 18 s (36 k-points, spin-polarised) on 4 vCPUs (Intel Xeon).", "r²SCAN+rVV10 single point (12 atoms, 108 k-points): 5 s on 16 vCPUs (Intel Xeon).", "r²SCAN+rVV10 relaxation (12 atoms, 36 k-points, 8 steps): 12 s on 16 vCPUs (Intel Xeon).", "r²SCAN+rVV10 single point with band energies, 3 runs (12 atoms, 36 k-points): from 5 s (bands at 40 k-points) to 8 s (bands at 75 k-points) on 16 vCPUs (Intel Xeon), summing to 18 s.", "r²SCAN+rVV10+SOC single point with band energies, 2 runs (12 atoms, 24 k-points): 12 s (bands at 12 k-points) and 12 s (with a search for the band edges over many further k-points) on 16 vCPUs (Intel Xeon).", "Together these used 18 vCPU-minutes."]}}